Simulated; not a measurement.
{"formula": "Zn2SnO4", "space_group": "P4_122", "property": "a dopant's or impurity's charge states, levels and formation energy", "of": {"defect": "Sr on Zn's site", "site": ["Zn", "4c", 0.2538, 0.2538, 0.375]}, "series": ["Guests on Zn's site in Zn2SnO4 (P4_122)", "Sr on Zn's site in different crystals"], "results": {"r²SCAN": {"method": {"name": "r²SCAN supercell at one k-point, searched from several starting structures in PBEsol, corrected for its size, and set against HSE06's band edges, with the energies of the states that are stable or nearly so from a larger supercell of 280 atoms", "program": "VASP 6.6.1 for the supercells and the alignment of the band edges, and our DFT code for the host's permittivities, gap in HSE06 and competing phases, with our own scripts for the search, the relaxations and the size correction", "known_error": "As it's run here, against 16 measured levels of s and p elements on a site (12 in Si or Ge), this method was 0.09 eV off on average, or 7% of the gap (34% at worst), where guessing mid-gap is 31% off. That passed our mark. It gave no value for 2 more. The tests of the method as it's run here weren't blind: the calculation, and our rules for which values count, were refined after results on those cases had been seen, though nothing was fitted to them. Localised holes have come out as much as 0.8 eV too deep, which for Zn in Ga₂O₃ was 108% of the measured depth. Formation energies were checked only for 8 interstitial 3d metals in Si, and were 0.43 eV (16%) from measured ones on average, and mostly too low.", "formation_energies": "They are VASP's, all lowered by 0.03 eV, which is our DFT code's difference from it on single points at a charge of 0, each with its own elements. That is because VASP's PAW files here are lighter."}, "values": {"host_band_gap_in_HSE06_eV": 3.27, "stable_charges": [1, 0], "transition_levels": [{"charges": "+1/0", "rests_on": "the carrier's orbital in the distorted cell without it, which avoids self-interaction", "above_valence_band_eV": 0.59, "below_conduction_band_eV": 2.68, "kind": "hole localised at the defect"}], "formation_energy_with_fermi_level_at_valence_band_top_eV": {"+1": 0.62, "0": 1.22}, "formation_energy_with_fermi_level_in_mid_gap_eV": 1.22, "growth_for_these_energies": {"favours_the_defect": "most", "chemical_potentials_from_elements_at_0_K_eV": {"Sr": -5.67, "Zn": -2.18}, "in_equilibrium_with": ["the phases into which the crystal would decompose, in its place", "solid ZnO from the Materials Project", "solid SnO₂ from the Materials Project", "solid SrSnO₃ from the Materials Project"]}, "unpaired_electrons": {"+1": 1, "0": 0}}, "bader_charges": {"method": "Bader's partition of r²SCAN's density in our DFT code, on VASP's structures and spins, in units of e. They are usually much smaller than formal charges.", "by_the_cell's_charge": {"0": {"guest": 1.6, "atom_that_it_replaces": 1.35, "nearest_neighbours": [{"element": "O", "count": 4, "mean_charge": -1.34, "in_the_perfect_crystal": -1.31}]}}}, "second_code": {"method": "Our DFT code repeated the stable states in r²SCAN as single points on VASP's structures and spins, with its own PAW files and its own energies of the elements. It then searched each for a lower electronic state, with the spin free and the atoms held. The structures, the band edges, any change in a larger supercell and any hydrogen-like estimate are taken from the first calculation, so those aren't checked. For a localised carrier only the closed shell at its structure was repeated, since its energy is taken from that.", "levels_above_valence_band": {"(+1/0)": {"VASP_eV": 0.59, "dft_eV": 0.57, "difference_as_percent_of_the_gap": -0.7}}, "formation_energy_from_the_elements_in_mid_gap": {"VASP_eV": -2.24, "dft_eV": -2.26, "difference_as_percent": -1.2}, "search_by_charge": {"0": "It found no state more than 0.05 eV lower."}}}, "HSE06": {"method": {"name": "HSE06 supercell at one k-point, with the atoms relaxed from where r²SCAN left them after a search in PBEsol, and corrected for its size, with r²SCAN's changes of energy in a larger supercell of 280 atoms", "program": "Our DFT code, after the semilocal runs in VASP 6.6.1, with our own scripts for the search, the relaxations and the size correction", "known_error": "As it's run here, against 18 measured levels of s and p elements on a site (13 in Si or Ge), this method was 0.08 eV off on average, or 9% of the gap (36% at worst), and mostly too high, where guessing mid-gap is 32% off. That passed our mark. The tests of the method as it's run here weren't blind: the calculation, and our rules for which values count, were refined after results on those cases had been seen, though nothing was fitted to them. It usually binds a localised hole less deeply than the study in r²SCAN does."}, "values": {"stable_charges": null, "transition_levels": null}}, "DD-RSH-CAM": {"method": {"name": "DD-RSH-CAM supercell at one k-point, with the atoms relaxed from where r²SCAN left them after a search in PBEsol, and corrected for its size, with r²SCAN's changes of energy in a larger supercell of 280 atoms", "program": "Our DFT code, after the semilocal runs in VASP 6.6.1, with our own scripts for the search, the relaxations and the size correction", "known_error": "As it's run here, against 16 measured levels of s and p elements on a site (13 in Si or Ge), this method was 0.10 eV off on average, or 10% of the gap (42% at worst), and mostly too high, where guessing mid-gap is 31% off. That passed our mark. It gave no value for 2 more. The tests of the method as it's run here weren't blind: the calculation, and our rules for which values count, were refined after results on those cases had been seen, though nothing was fitted to them. Localised holes have come out over 1 eV too deep, which for Li in MgO is over 150% of the measured depth."}, "values": {"host_band_gap_eV": 4.78, "stable_charges": [1, 0], "transition_levels": [{"charges": "+1/0", "above_valence_band_eV": 0.96, "below_conduction_band_eV": 3.82}], "capture_of_a_carrier": {"charge_before": 1, "captures": "electron", "zero_phonon_line_eV": 3.82, "relaxation_energy_eV": 1.07, "mean_phonon_energy_meV": 57, "huang_rhys_factor": 18.7, "classical_barrier_to_nonradiative_capture_eV": 1.77, "emission_peak_if_radiative_eV": 2.75, "emission_width_at_300_K_eV": 0.65}}}}, "agreement": "The functionals r²SCAN and DD-RSH-CAM agree that this defect can turn positive (a donor level), and that it is stable at a charge of +1 and 0. A level counts here however deep it is, and needn't dope the crystal. The defect has no settled list of charges in HSE06. The one level that can be compared is (+1/0): r²SCAN and DD-RSH-CAM put it 18% and 20% of the way up their gaps, and differ by 2% of the gap. Levels that aren't settled in HSE06 are left out of this comparison, and may differ more. These results aren't independent: the hybrids start from r²SCAN's structures and spins, or from each other's, and try no other charge, and r²SCAN takes HSE06's band edges.", "formation_energy_from_the_elements_in_mid_gap": {"about": "The guest comes from its element at 0 K, and any atom that it replaces returns to its own, so no compound limits their chemical potentials. The Fermi level is in the middle of HSE06's gap, and each method has its own lowest charge there. The elements have r²SCAN's structures and magnetic orders in each method, but for weak moments and moves worth under 0.05 eV, and any change that r²SCAN found in a larger supercell is added in each. Unless it's noted otherwise, the r²SCAN and rev-vdW-DF2 values are VASP's, shifted by our DFT code's difference from it on single points in r²SCAN. The HSE06 value comes from the same code and supercells as its levels, with no dispersion forces. The rev-vdW-DF2 value comes from single points in VASP on r²SCAN's structures and spins, at each charge within 0.5 eV of the lowest in r²SCAN. HSE06's and rev-vdW-DF2's formation energies haven't been checked against measurements.", "r²SCAN": {"program": "VASP, shifted towards our DFT code", "charge": 0, "energy_eV": -2.27}, "HSE06": {"no_value": "It isn't settled in this method."}, "rev-vdW-DF2": {"program": "VASP, shifted towards our DFT code", "charge": 0, "energy_eV": -2.11}, "agreement": {"on_the_sign": "they agree", "spread_eV": 0.16, "spread_as_percent_of_the_mean_size": 7}}, "explaining_quantities": {"about": "These are for the first supercell, and the charges that came out stable, except those whose energy is only an estimate. Each functional relaxes from the last one's structure, and stops once it's predicted to gain under 8 meV more (16 in r²SCAN, after its first step), so distances may be a few hundredths of an Å off its own minimum, or still the last one's. One k-point can split bonds that should be equal, by as much as 6% for a soft centre in a narrow gap, and so a splitting of that size doesn't show a real distortion. A guest's move off its site may be false too. Orbitals are Kohn–Sham ones at the supercell's one k-point, which misses the band edges, and count from that functional's own valence-band top with no correction for the cell's charge, so they aren't transition levels. The nearest atoms needn't all be bonded.", "host_band_edges_on_r²SCAN's_structure_with_the_mean_potentials_aligned": {"r²SCAN": {"valence_band_top_eV": 0.0, "conduction_band_bottom_eV": 2.01}, "HSE06": {"valence_band_top_eV": -0.96, "conduction_band_bottom_eV": 2.31}}, "host_static_permittivity_in_r²SCAN_principal_values": [10.9, 10.9, 10.9], "r²SCAN": {"moments_and_shares": "within VASP's atomic spheres", "nearest_atoms_of_the_replaced_atom_Å": {"O": [1.97, 1.97, 2.01, 2.02]}, "by_charge": {"+1": {"nearest_atoms_Å": {"O": [2.25, 2.27, 2.28, 2.28]}, "guest_off_its_site_Å": 0.07, "largest_move_of_a_host_atom_Å": 0.4, "percent_of_the_trapped_carrier_on_the_guest": 1}, "0": {"nearest_atoms_Å": {"O": [2.26, 2.26, 2.27, 2.28]}, "guest_off_its_site_Å": 0.03, "largest_move_of_a_host_atom_Å": 0.31, "the_cell's_moment_μB": 0, "highest_filled_orbital": {"eV": 0.04, "percent_on_the_guest": 0}, "lowest_empty_orbital": {"eV": 2.8, "percent_on_the_guest": 0}}}}, "HSE06": {"moments_and_shares": "Hirshfeld's and Voronoi's, in our DFT code", "nearest_atoms_of_the_replaced_atom_Å": {"O": [1.98, 1.98, 2.02, 2.02]}, "by_charge": {"0": {"is_settled": false, "nearest_atoms_Å": {"O": [2.25, 2.25, 2.27, 2.27]}, "guest_off_its_site_Å": 0.04, "largest_move_of_a_host_atom_Å": 0.3, "the_cell's_moment_μB": 0, "highest_filled_orbital": {"eV": 0.03, "percent_on_the_guest": 0}, "lowest_empty_orbital": {"eV": 4.1, "percent_on_the_guest": 0}}}}, "DD-RSH-CAM": {"moments_and_shares": "Hirshfeld's and Voronoi's, in our DFT code", "nearest_atoms_of_the_replaced_atom_Å": {"O": [1.99, 1.99, 2.03, 2.03]}, "by_charge": {"+1": {"nearest_atoms_Å": {"O": [2.22, 2.27, 2.27, 2.31]}, "guest_off_its_site_Å": 0.05, "largest_move_of_a_host_atom_Å": 0.35, "the_cell's_moment_μB": 1, "moment_on_the_guest_μB": 0.04, "highest_filled_orbital": {"eV": 0.04, "percent_on_the_guest": 0}, "lowest_empty_orbital": {"eV": 2.84, "percent_on_the_guest": 5}}, "0": {"nearest_atoms_Å": {"O": [2.25, 2.25, 2.28, 2.28]}, "guest_off_its_site_Å": 0.04, "largest_move_of_a_host_atom_Å": 0.29, "the_cell's_moment_μB": 0, "highest_filled_orbital": {"eV": 0.02, "percent_on_the_guest": 0}, "lowest_empty_orbital": {"eV": 5.59, "percent_on_the_guest": 0}}}}}, "structure": {"host": {"relaxed_in": "r²SCAN", "relaxed_by": "our DFT code", "cell": {"a": 6.133, "c": 8.615}, "sites": [["Zn", "4a", 0, 0.225, 0], ["Zn", "4c", 0.2538, 0.2538, 0.375], ["Sn", "4b", 0.5, 0.2339, 0], ["O", "8d", 0.0103, 0.2554, 0.7561], ["O", "8d", 0.2574, 0.4776, 0.9901]], "starting_structure": "a calculated one from the Alexandria database"}, "defect_in_r²SCAN": {"supercell_vectors_Å": [[6.133, 6.133, -8.615], [6.133, -6.133, -8.615], [-6.133, 6.133, -8.615]], "the_16_nearest_atoms_from_the_guest_by_charge_Å": {"+1": [["O", -1.82, 0.05, -1.32], ["O", 1.86, 0.04, -1.31], ["O", -0.01, 1.9, 1.25], ["O", -0.11, -1.89, 1.28], ["O", 2.92, -1.57, 1.02], ["Zn", -3.02, -1.51, -1.1], ["O", 1.35, 0.08, 3.28], ["O", -1.46, 0.07, 3.24], ["O", 2.98, 1.69, 0.96], ["O", -1.59, -3.06, -0.95], ["O", 0.04, -1.43, -3.28], ["O", 1.65, 3.03, -1.0], ["O", -1.61, 3.04, -1.06], ["Sn", 1.55, -3.07, 1.11], ["O", -3.09, -1.57, 1.02], ["Zn", -1.59, -3.05, 1.1]], "0": [["O", 0.01, -1.83, 1.32], ["O", -1.84, 0.0, -1.32], ["O", 0.0, 1.87, 1.29], ["O", 1.88, -0.01, -1.29], ["O", -1.61, 2.99, -1.04], ["O", 1.66, 2.99, -0.98], ["O", 3.0, -1.61, 1.04], ["O", 3.0, 1.66, 0.98], ["Zn", -1.57, -3.0, 1.12], ["Zn", -3.01, -1.57, -1.11], ["O", 0.06, -1.47, -3.26], ["O", -1.46, 0.05, 3.27], ["O", 0.08, 1.38, -3.31], ["O", 1.39, 0.07, 3.32], ["Sn", -3.07, 1.56, -1.13], ["Sn", 1.56, -3.07, 1.13]]}}}, "notes": {"on all the methods": ["Charges from +2 to −2 were calculated, in a supercell of 112 atoms whose images lie 12.2 Å apart. There, at one mean-value k-point, away from Γ, VASP relaxed 57 defect structures with PBEsol, and then, with r²SCAN, the best at each charge that the defect held. A relaxation stops, often at its first step in the second functional, once it is predicted to gain under 4 meV more in the first or 8 meV in the second (16 after its first step), and that gain is counted. One that runs out of steps may have up to 50 meV left. The size correction (after Kumagai and Oba) uses a static permittivity of 10.9. Of the structures in PBEsol, 4 began from random distortions on the reported site, at a charge of 0. Where PBEsol left other forms near the best there, the lowest few were relaxed in r²SCAN too. Last, one in PBEsol began from the best structure of a nearby charge. That stage found no clearly lower state that is counted. Each of two sites of Zn had its own search through the charges. The numbers here are for the site Zn2, on which the defect costs least in r²SCAN, to within 0.1 eV, in mid-gap.", "An electron that might trap itself beside it wasn't sought.", "An element's sites are numbered in the order in which the structure lists them.", "Every value leaves out spin–orbit coupling, which in r²SCAN hardly changes the host's gap.", "The host was relaxed with its symmetry kept. On a coarser k-mesh that both codes took, VASP's gap with the supercell's PAW files differs from our DFT code's in HSE06 by −0.052 eV (−1.6%), and in DD-RSH-CAM by −0.070 eV (−1.5%). The conduction-band bottom is set by our DFT code's gap, so depths below it from VASP's cells would change by as much against VASP's own.", "DD-RSH-CAM's share of exact exchange comes from the electronic permittivity in r²SCAN, and wasn't made self-consistent. Fitted to the screening in the random-phase approximation on r²SCAN's bands, its inverse range is 1.46 Å⁻¹.", "The search can still miss a lower structure. In 91 settled defects of a random sample, twelve further random starting structures at each charge that they held lowered the least energy at some Fermi level by over 0.1 eV in 11, in r²SCAN's first supercell. The median of those falls was 0.4 eV (17% of the gap), and the largest 1.9 eV. Counting unstable charges too, 27 of 424 states fell by over 0.1 eV. This record's values include no such further random structures.", "To scale any error here, 0.1 eV is 3.1% of this crystal's gap in HSE06. The tests and other runs of ours that the methods' notes cite mostly used earlier builds of the programs."], "on r²SCAN": ["Aligned by the mean electrostatic potential, HSE06's valence-band top lies 0.96 eV below r²SCAN's, and its conduction-band bottom 0.30 eV above r²SCAN's, whose gap is 2.01 eV with the supercell's settings. Unless it is said below, a deep level stays put while those edges move, so its depth changes by that edge's shift.", "With r²SCAN, VASP also relaxed the states that are stable or nearly so in a larger supercell, of 280 atoms whose images lie 16.2 Å apart, and corrected them likewise. That changed their energies by −0.08 eV at +1 with the hole trapped and −0.15 eV at 0. The results include those changes, while the structures and the relaxation that follows a capture are the first cell's. Any other charge takes the change of the nearest one that was repeated without a trapped carrier. Counting from the valence-band top, the first cell alone gave (+1/0) at 0.66 eV. A still larger cell might move the formation energy by up to as much again, either way.", "At the level (+1/0) the hole is localised on and around one Zn (one with 6 O neighbours). Its energy is taken from the orbital that it empties, in the distorted cell with that orbital filled, since r²SCAN would spread it out, and moves with the valence-band top from r²SCAN to HSE06.", "At a charge of 0, it has 4 O at 2.27 Å, where Zn had 4 O at 1.97 to 2.02 Å. At a charge of +1 the defect has the localised hole. 34% of its orbital is on one Zn, with 49% in all on four O nearby. The Zn's 6 bonds to O, of 1.97 to 2.24 Å, change by between −0.16 and +0.03 Å.", "These energies put the crystal 7 meV per atom above its competing phases of other formulas, which is within the functional's error, so it is taken as level with them, which narrows the chemical potentials' range or fixes them.", "The following capture's numbers are only for information, and aren't settled, since the carrier is loosely trapped, and in an earlier test in GaN such a one's emission came out 0.8 eV too low, or 23% of its gap. At a charge of +1 the defect can capture an electron from the conduction-band bottom, which frees 2.68 eV. The atoms then move, by 1.8 amu^½ Å in mass-weighted distance, and give 0.70 eV to phonons, so the emission peaks at 1.97 eV. Of that relaxation, 0.25 eV is the correction for the cell's size, mostly for the ions' polarisation beyond it. The motion and its forces are only those within the cell. By the forces that set off that motion, the phonons' mean energy is 66 meV, and so the Huang–Rhys factor is 11. That makes the band 0.51 eV wide at half its height in the cold, and 0.55 eV at 300 K. The two states' parabolas cross 1.4 eV up, which is the classical barrier to capture without light. Any error in HSE06's gap passes into these energies.", "The levels on the other site are only for information, and are from r²SCAN's energies in the first supercell, counted from HSE06's valence-band top. On Zn1 it costs 0.78 eV more in mid-gap, and has (+1/0) at 0.66 eV.", "By this method a hole also traps itself in the perfect crystal, by 0.42 eV, so no more than the rest of its depth binds it to the defect.", "With the Fermi level at the valence-band top, the formation energy is 2.38 eV at a charge of +2. By these runs that charge is never stable, and in a larger cell the defect may not keep it.", "O₂ is taken as no richer than at 1000 K and 1 bar, and all else is at 0 K.", "The supercell's shape and volume were held, and the strain around this Sr reaches its images, so the formation energies may be too high or too low.", "In GaN, two holes that spread as far over their neighbours as this one still came out about 0.2 eV too deep, or 6% of its gap, in the larger supercell. HSE06 often makes so wide a gap too narrow, by a few tenths of an eV or, in the widest, by over 2 eV, so levels may lie further from one edge or both than is given, and one just inside the true gap may be missed. The edges' error also passes into the formation energies of charged states, and of those with a shallow or localised carrier.", "The chemical potentials rest on energies at 0 K in r²SCAN, by our DFT code, of the elements, the host and any competing phases, each relaxed within its symmetry and searched for lower magnetic states in small cells. Those phases were picked from lists of known and predicted crystals by earlier calculations and learned potentials' estimates, so one may have been missed. Unmeasured cells that seem to be only the host with a little of the guest weren't counted.", "The formation energy depends only on the difference between the two chemical potentials, and other pairs may give the same.", "Only the nearest neighbours are listed, so longer bonds may be left out."], "on HSE06": ["Our DFT code then relaxed the perfect cell and four of the defect's structures in HSE06, on the same lattice. The perfect cell's atoms moved by up to 0.02 Å, which gained 0.13 eV, and the defect's structures were given the same moves beforehand. The valence-band top and the gap of 3.31 eV are HSE06's by our DFT code for the crystal's own cell, whose atoms were relaxed likewise, but on a k-mesh and with its symmetry kept. That widened the gap by 0.04 eV.", "At each structure's end our DFT code searched for a lower electronic state, with the net spin free. The atoms were held in that search, so it can miss a state that is lower only once they have moved. For the states that count it found none more than 0.03 eV lower.", "With r²SCAN, VASP also relaxed the states that are stable or nearly so in a larger supercell, of 280 atoms whose images lie 16.2 Å apart, and corrected them likewise. That changed their energies by −0.08 eV at +1 and −0.15 eV at 0. HSE06 wasn't run in that cell, and its energies at those charges are given the same changes. Any other charge takes the change of the nearest one that was repeated without a trapped carrier. Where its own hole is spread and not trapped, that state takes the change of the one without it.", "Its levels in HSE06 aren't settled, since the study in r²SCAN, with self-interaction taken out, traps a hole on it, and the hybrid binds it less than that study does, and by under 0.6 eV if at all, starting from a structure from that study.", "Counting from the valence-band top, the study from r²SCAN's energies, in HSE06's gap of 3.27 eV on r²SCAN's structure, has (+1/0) at 0.59 eV. That study's energy at a charge of +1 isn't plain r²SCAN's, whose self-interaction tends to spread a carrier. The trapped hole's energy is taken from its orbital, as calculated in the same structure without that carrier.", "These further numbers aren't settled. By HSE06's own states, at +2, +1 and 0, (+1/0) lies 0.20 eV above the valence-band top. The energy of so spread a hole depends on the cell. At its one k-point, the perfect crystal's highest filled level lies 0.04 eV below the valence-band top, and the hole gains up to 0.10 eV by exchange with itself."], "on DD-RSH-CAM": ["Our DFT code then relaxed the perfect cell and four of the defect's structures in DD-RSH-CAM, on the same lattice. The perfect cell's atoms moved by up to 0.04 Å, which gained 0.55 eV, and the defect's structures were given the same moves beforehand. The valence-band top and the gap of 4.78 eV are DD-RSH-CAM's by our DFT code for the crystal's own cell, whose atoms were relaxed likewise, but on a k-mesh and with its symmetry kept. That widened the gap by 0.08 eV. DD-RSH-CAM's share of exact exchange falls from 100% at short range to 24% at long range, which is the inverse of the crystal's electronic permittivity, and is half way between at 0.3 Å.", "At each structure's end our DFT code searched for a lower electronic state, with the net spin free. The atoms were held in that search, so it can miss a state that is lower only once they have moved. For the states that count it found none more than 0.03 eV lower.", "With r²SCAN, VASP also relaxed the states that are stable or nearly so in a larger supercell, of 280 atoms whose images lie 16.2 Å apart, and corrected them likewise. That changed their energies by −0.08 eV at +1 and −0.15 eV at 0. DD-RSH-CAM wasn't run in that cell, and its energies at those charges are given the same changes. Any other charge takes the change of the nearest one that was repeated without a trapped carrier. Where its own hole is spread and not trapped, that state takes the change of the one without it.", "As the Fermi level rises through the gap, the defect's charge goes from +1 to 0. (+1/0) lies 0.96 eV above the valence-band top and 3.82 eV below the conduction-band bottom. No negative state was found to be stable in the gap.", "Counting from the valence-band top, the study from r²SCAN's energies, in HSE06's gap of 3.3 eV, has (+1/0) at 0.59 eV. That puts (+1/0) 2.68 eV below HSE06's conduction-band bottom. That study's energy at a charge of +1 isn't plain r²SCAN's, whose self-interaction tends to spread a carrier. The trapped hole's energy is taken from its orbital, as calculated in the same structure without that carrier.", "At a charge of 0, it has 4 O at 2.25 to 2.28 Å, where Zn had 4 O at 1.99 to 2.04 Å. At a charge of +1, with one unpaired electron and 72% of the atoms' spin on one O, it has 4 O at 2.22 to 2.31 Å, where Zn had 4 O at 1.99 to 2.04 Å.", "At a charge of +2 it can rearrange, but the best such structure that was found misses being stable by 0.21 eV where it comes nearest: it has 5 O at 2.23 to 2.65 Å, where Zn had 4 O at 1.99 to 2.04 Å (of which 1 O is now 3.17 Å away), and lies 1.1 Å off the site, and one O atom has moved 1.7 Å off its site, and two O have formed a bond of 1.43 Å.", "The defect's own relaxation in DD-RSH-CAM gained 0.16 eV at +2, 0.49 eV at +1 and 0.04 eV at 0. With self-interaction taken out, the study in r²SCAN traps a hole 0.59 eV from the valence-band top, at a charge of +1. Methods can differ by half an eV or more on such a carrier, even on one structure.", "At a charge of +1 the defect can capture an electron from the conduction-band bottom, which frees 3.82 eV. The atoms then move, by 2.3 amu^½ Å in mass-weighted distance, and give 1.07 eV to phonons, so the emission peaks at 2.75 eV. Of that relaxation, 0.28 eV is the correction for the cell's size, mostly for the ions' polarisation beyond it. The motion and its forces are only those within the cell. By the forces that set off that motion, the phonons' mean energy is 57 meV, and so the Huang–Rhys factor is 19. That makes the band 0.58 eV wide at half its height in the cold, and 0.65 eV at 300 K. The two states' parabolas cross 1.8 eV up, which is the classical barrier to capture without light. Any error in DD-RSH-CAM's gap passes into these energies. Stiff modes rule the phonons' mean energy, so the Huang–Rhys factor is a lower bound. This hybrid's light, as it's calculated here, wasn't checked against measurement.", "The levels on the other site are only for information, and are from r²SCAN's energies in the first supercell, counted from HSE06's valence-band top. On Zn1 it costs 0.78 eV more in mid-gap, and has (+1/0) at 0.66 eV.", "In our tests on oxides of Zn, Cd or main-group metals, DD-RSH-CAM's gap was usually wider than the measured one, in nine of them by 0.7 eV on average. So this gap may be too wide, and levels may lie nearer one edge or both than is given.", "The search can miss holes that are trapped on separate anions, and the hybrid was given a further start for them only where its notes say so, on one choice of atoms. So a state with several holes may lie lower than any here, by some tenths of an eV or more, which would move or add levels on the valence band's side.", "Only the nearest neighbours are listed, so longer bonds may be left out."]}, "run_times": ["HSE06 single point, with a search for lower states, in our DFT code (112 atoms): 18 s on one H100.", "HSE06 relaxation, with a search for lower states, in our DFT code (112 atoms): 21 s on one H200.", "HSE06 band edges of the host in our DFT code (28 atoms): 30 s on 16 vCPUs (AMD EPYC).", "HSE06 relaxation of the host's own cell in our DFT code (28 atoms): 87 s on 8 vCPUs (AMD EPYC).", "HSE06 band edges of the host in our DFT code (28 atoms): 61 s on 8 vCPUs (AMD EPYC).", "HSE06 relaxation, with a search for lower states, in our DFT code, 4 runs (112 atoms): 598 to 4,866 s each on 16 vCPUs (AMD EPYC, Intel Xeon).", "DD-RSH-CAM single point, with a search for lower states, in our DFT code, 2 runs (112 atoms): 419 to 718 s each on 16 vCPUs (AMD EPYC, Intel Xeon).", "DD-RSH-CAM relaxation, with a search for lower states, in our DFT code, 5 runs (112 atoms): 544 to 4,183 s each on 16 vCPUs (AMD EPYC, Intel Xeon).", "DD-RSH-CAM band edges of the host in our DFT code (28 atoms): 41 s on 16 vCPUs (AMD EPYC).", "DD-RSH-CAM relaxation of the host's own cell in our DFT code (28 atoms): 169 s on 8 vCPUs (Intel Xeon).", "DD-RSH-CAM band edges of the host in our DFT code (28 atoms): 123 s on 8 vCPUs (AMD EPYC).", "r²SCAN single point, with a search for lower states, in our DFT code, 3 runs (112 atoms): 63 to 118 s each on 16 vCPUs (Intel Xeon).", "r²SCAN single point of a reference in our DFT code, 2 runs (1 to 2 atoms): 3 to 6 s each on 8 vCPUs (AMD EPYC)."]}